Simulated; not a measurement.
{"formula": "BaAu2As2", "space_group": "C2/m", "property": "Bader charges", "method": {"name": "r²SCAN, with Bader's analysis of the density", "program": "our DFT code", "known_error": "In our tests on over 100 crystals, our DFT code's and VASP's mean charges of an element differed by 0.01 e in the median, and by about 0.3 e at most, in perchlorates, where our DFT code's match a calculation with all the electrons."}, "notes": ["Sites are numbered by element in the order of the structure's list, and are given only where an element's atoms differ by 0.05 e or more.", "A Bader charge is not an oxidation state: in a salt it's usually smaller, and in an alloy it also counts how the atoms share the space.", "Our own script averages the atoms' charges, and gives any maximum of the density on a bond between two like atoms of a non-metal or metalloid to those atoms.", "Electrons between the atoms, as in an electride, count as an atom's unless the density has a maximum there.", "The values leave out spin–orbit coupling."], "caution": "The crystal's structure or ground state is in some doubt; see the notes after the results.", "values": {"mean_charges_e": {"Ba": 1.4, "Au": -0.44, "As": -0.26}, "charges_of_unlike_sites_e": {"Au1": -0.38, "Au2": -0.5, "As1": -0.18, "As2": -0.34}, "mean_basin_volumes_Å3": {"Ba": 26.2, "Au": 25.0, "As": 22.9}}, "structure": {"cell": {"a": 6.794, "b": 6.753, "c": 10.809, "beta": 100.22}, "sites": [["Ba", "4i", 0.1708, 0, 0.2534], ["Au", "4e", 0.25, 0.25, 0], ["Au", "4i", 0.2695, 0, 0.6079], ["As", "4h", 0, 0.2604, 0.5], ["As", "4i", 0.3544, 0, 0.8528]], "relaxed_in": "r²SCAN", "starting_structure": "a calculated one from the Alexandria database"}, "ground_state": {"method": "r²SCAN", "program": "our DFT code", "energy_above_hull_meV_per_atom": 74, "magnetic_order": "none"}, "notes_on_the_results": {"notes": ["The remaining notes are on the crystal's structure and ground state.", "Another structure of this formula, one built by analogy in space group P2_1/m, lies 19 meV per atom below the crystal."]}, "run_times": {"this_property": ["Our DFT code, r²SCAN single point with Bader charges (10 atoms, 384 k-points): 22 s on 16 vCPUs (Intel Xeon)."]}}